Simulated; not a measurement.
{"formula": "NaPb3", "space_group": "Pm-3m", "property": "surface energy and work function", "of": {"face": "(1 1 1)", "termination": "NaPb3, with NaPb3 at 2.83 Å beneath it as cut"}, "method": {"name": "r²SCAN on a slab", "program": "dft", "known_error": "In our r²SCAN tests, work functions were 0.2 eV too low on average and up to 0.7 (37 faces of 16 crystals), and five elements' mean surface energies within 21% of measurement; compounds' are untested."}, "notes": ["The surface stress is rough: in our test on one face of a metal, it went from 0.8 to 1.9 N/m with the mesh and the thickness.", "The cut breaks 14.5 Na–Pb (3.46 Å) and 14.5 Pb–Pb (3.46 Å) bonds per nm², for the two new faces together.", "The slab is bare and stoichiometric. A learned potential (PET-OMat) chose its cut and starting positions, from which r²SCAN relaxed it. A reconstruction may have been missed, and no other thickness was tried.", "The values leave out spin–orbit coupling."], "caution": "Some of these results are doubtful; see the notes after them.", "values": {"surface_energy_J_per_m2": 0.31, "work_function_eV": 3.5, "tensile_surface_stress_averaged_over_directions_N_per_m": 0.1, "outer_atoms_move_out_from_slab_middle_A": {"Na": 0.17, "Pb": -0.12}}, "structure": {"cell": {"a": 4.895}, "sites": [["Na", "1a", 0, 0, 0], ["Pb", "3c", 0, 0.5, 0.5]], "relaxed_in": "r²SCAN", "starting_structure": "a measured one from the Crystallography Open Database", "slab": {"atoms": 24, "thickness_A": 17.0, "surface_cell": {"a": 6.92, "b": 6.92, "gamma": 60.0}}}, "ground_state": {"method": "r²SCAN", "program": "dft", "energy_above_hull_meV_per_atom": 0, "magnetic_order": "none"}, "notes_on_the_results": {"notes": ["The atoms of so soft a crystal can stay where the learned potential left them, with forces under the limit, so the outer atoms' moves are unsure.", "The remaining notes are on the crystal's structure and ground state.", "An estimate puts this formula's other structure higher. It rests on a stored DFT result in the DFT code's r²SCAN."]}, "run_times": {"this_property": ["The learned potential PET-OMat, first guess at the structure, which DFT may not use (4 atoms): 9 s on 4 vCPUs (AMD EPYC).", "The learned potential PET-OMat, screening and relaxations of candidate slabs, 3 runs (at most 112 atoms): from 27 s (1 face) to 1.8 min (9 faces) on 16 vCPUs (AMD EPYC), summing to 2.7 min.", "r²SCAN relaxation in a fixed cell, 5 runs (cell with vacuum): from 11 s (12 atoms, 64 k-points, 5 steps) to 38 s (20 atoms, 48 k-points, 5 steps) on 16 vCPUs (AMD EPYC), summing to 1.9 min.", "r²SCAN single point, 4 runs (cell with vacuum): from 13 s (24 atoms, 64 k-points) to 34 s (40 atoms, 48 k-points) on 16 vCPUs (AMD EPYC), summing to 1.7 min.", "r²SCAN single point, 6 runs: from 23 s (4 atoms, 2,016 k-points) to 80 s (8 atoms, 912 k-points) on 4 vCPUs (Intel Xeon), summing to 4.6 min.", "Together these used 2.0 vCPU-hours.", "These runs were for 5 cuts of its faces together."]}}